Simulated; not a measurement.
{"formula": "Sc2CF2", "space_group": "P-3m1", "property": "point defect", "of": {"defect": "interstitial Sc"}, "method": {"name": "r²SCAN+rVV10 supercell at one k-point, searched from several starting structures in PBEsol, relaxed in VASP, given its energies by single points in our DFT code, corrected for its size, and set against HSE06's band edges", "program": "VASP 6.6.1 for the supercells' structures, with our DFT code for their energies, our DFT code for the band edges and the permittivity, and pydefect 0.10.1 for the correction", "known_error": "This sort of defect wasn't checked systematically, but donors' levels deeper than 0.1 eV were 0.4 eV from measured ones on average, and anion vacancies' 0.6 eV; formation energies were 0.5 eV off for Schottky and Frenkel pairs, nearly all in halides, and a like calculation of neutral oxygen vacancies was 0.8 eV off. All those tests but the oxygen vacancies' had VASP's energies for the supercells, and not our DFT code's. The cells weren't relaxed again in our DFT code, which would usually change the energies only slightly. A capture's relaxation and emission peak are more sensitive to that."}, "notes": ["Charges from +3 to +1 were calculated, in a supercell of 90 atoms whose images lie 9.9 Å apart. There, at one mean-value k-point, away from Γ, VASP relaxed nine defect structures with PBEsol, and then, with r²SCAN+rVV10, the best at each charge that the defect held. A relaxation stops, often at its first step in the second functional, once it is predicted to gain under 4 meV more in the first or 8 meV in the second, and that gain is counted. One that runs out of steps may have up to 50 meV left. The size correction (after Kumagai and Oba) uses a static permittivity of 10 to 31 by axis.", "Where Sc has a partly filled d or f shell, its levels are less sure, since r²SCAN misplaces such a shell.", "Each charge's spin was chosen at a k-point that splits degenerate levels, and in PBEsol unless another came close there, so a higher one may be the true one. Only its likeliest places were calculated, so a lower one may have been missed. Only the nearest neighbours are listed, so longer bonds may be left out.", "The remaining notes are on the crystal's structure and ground state.", "The gap in r²SCAN+rVV10 is typically 20 to 30% too narrow, by our tests."], "caution": "Some of these results are doubtful; see the notes after them.", "structure": {"cell": {"a": 3.302, "c": 6.435}, "sites": [["Sc", "2d", "1/3", "2/3", 0.1954], ["C", "1a", 0, 0, 0], ["F", "2d", "1/3", "2/3", 0.6367]], "relaxed_in": "r²SCAN+rVV10", "starting_structure": "a calculated one from the Open Quantum Materials Database"}, "values": {"host_band_gap_eV": 1.85, "stable_charges": [3, 2, 1, 0], "further_charges_may_be_stable": true, "transition_levels": [{"charges": "+3/+2", "above_valence_band_eV": null, "below_conduction_band_eV": null}, {"charges": "+2/+1", "above_valence_band_eV": 1.52, "below_conduction_band_eV": 0.33}, {"charges": "+1/0", "above_valence_band_eV": null, "below_conduction_band_eV": null}], "formation_energy_with_fermi_level_at_valence_band_top_eV": {"+3": null, "+2": -0.25, "+1": 1.27, "0": null}, "formation_energy_with_fermi_level_in_mid_gap_eV": null, "growth_for_these_energies": {"favours_the_defect": "most", "chemical_potentials_from_elements_at_0_K_eV": {"Sc": 0.0}, "in_equilibrium_with": ["elemental Sc"]}, "opposite_growth": {"chemical_potentials_from_elements_at_0_K_eV": {"Sc": -1.68}, "in_equilibrium_with": ["elemental C", "solid ScF₃ from the Materials Project"], "adds_to_formation_energy_eV": 1.68}, "unpaired_electrons": {"+3": 0, "+2": 1, "+1": 2}}, "ground_state": {"method": "r²SCAN+rVV10", "program": "our DFT code", "energy_above_hull_meV_per_atom": 0, "magnetic_order": "none"}, "notes_on_the_results": {"notes": ["Aligned by the mean electrostatic potential, HSE06's valence-band top lies 0.21 eV below r²SCAN+rVV10's, and its conduction-band bottom 0.39 eV above r²SCAN+rVV10's, whose gap is 1.25 eV with the supercell's settings. Unless it is said below, a deep level stays put while those edges move, so its depth changes by that edge's shift.", "The formation energies and levels are from single points in our DFT code with r²SCAN+rVV10, at the same k-point, on the structures that VASP relaxed: the perfect cell's and the defect's at charges of +3, +2 and +1, and also as the trapped electron distorts it. The elements' energies are our DFT code's too, as the chemical potentials are. The structures, the spins, the orbitals that decide which states count, the band masses and the relaxation that follows a capture are VASP's. So are r²SCAN's own gap and band edges above.", "The level (+1/0) isn't given: a further electron may well be held like the one before it, but this method can't show how deeply. It isn't known whether the defect can turn negative.", "At a charge of +3, it has 6 F at 2.05 Å. At a charge of +2, with one unpaired electron and 63% of the atoms' spin on one Sc, it has 6 F at 2.07 to 2.12 Å. At a charge of +1, with two unpaired electrons and 44% of the atoms' spin on one Sc, it has 6 F at 2.11 to 2.14 Å.", "These numbers aren't settled, and are only for information. With the Fermi level at the valence-band top, the formation energy came out at 3.10 eV or less at a charge of 0. A bound isn't a run's energy, but that of the next charge with a weakly bound carrier added.", "F₂ is taken as no richer than at 1000 K and 1 bar, and all else is at 0 K. With the Fermi level near enough to the valence-band top its energy may be below zero, and if so it would form until it had pushed the Fermi level back.", "At one or more charges, the potentials at the distant atoms, on which the correction for the supercell's size is aligned, disagree among themselves. So that correction is unusually uncertain there, and the values that it's likeliest to spoil aren't given."]}, "run_times": {"this_property": ["Our DFT code, r²SCAN single point, 2 runs (5 atoms): 3 s (726 k-points) and 4 s (196 k-points) on 4 vCPUs (AMD EPYC).", "Our DFT code, r²SCAN single point with band energies, 2 runs (5 atoms, 196 k-points): 3 s (bands at 132 k-points) and 4 s (bands at 22 k-points) on 4 vCPUs (AMD EPYC).", "Our DFT code, HSE06 single point with band energies (5 atoms, 288 k-points, bands at 1 k-point): 20 s on 16 vCPUs (Intel Xeon).", "Our DFT code, r²SCAN single point with band energies (5 atoms, 375 k-points, bands at 4 k-points): 6 s on 4 vCPUs (Intel Xeon).", "Our DFT code, r²SCAN DFPT Γ-point phonons, permittivity and Born charges with their ground state (5 atoms, 288 k-points, further k-points of its own for the field's response): 47 s on 4 vCPUs (Intel Xeon).", "pydefect, finite-size charge corrections, 21 runs: 2 to 7 s each on 4 vCPUs, summing to 68 s.", "Our DFT code, r²SCAN+rVV10 single point, 5 runs (1 k-point): from 59 s (91 atoms, charged cell) to 2.2 min (91 atoms, spin-polarised, charged cell) on 4 vCPUs (Intel Xeon), summing to 7.6 min.", "Our DFT code, r²SCAN+rVV10 single point with band energies, 2 runs (5 atoms, 375 k-points): 6 s (bands at 28 k-points) and 8 s (bands at 4 k-points) on 4 vCPUs (Intel Xeon).", "Its runs, timed or not, include those on the perfect crystal, and any on an element, but not those behind its hull of competing phases."]}}